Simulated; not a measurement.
{"formula": "PtAu", "space_group": "R-3m", "property": "Bader charges", "method": {"name": "r²SCAN, with Bader's analysis of the density", "program": "our DFT code", "known_error": "In our tests on over 100 crystals, our DFT code's and VASP's mean charges of an element differed by 0.01 e in the median, and by about 0.3 e at most, in perchlorates, where our DFT code's match a calculation with all the electrons."}, "notes": ["A Bader charge is not an oxidation state: in a salt it's usually smaller, and in an alloy it also counts how the atoms share the space.", "Our own script averages the atoms' charges, and gives any maximum of the density on a bond between two like atoms of a non-metal or metalloid to those atoms.", "Electrons between the atoms, as in an electride, count as an atom's unless the density has a maximum there.", "The values leave out spin–orbit coupling."], "structure": {"cell": {"a": 2.828, "c": 28.274}, "sites": [["Pt", "6c", 0, 0, 0.1264], ["Au", "6c", 0, 0, 0.3764]], "relaxed_in": "r²SCAN", "starting_structure": "a calculated one from the Alexandria database"}, "values": {"mean_charges_e": {"Pt": -0.03, "Au": 0.03}, "mean_basin_volumes_Å3": {"Pt": 16.1, "Au": 16.5}}, "ground_state": {"method": "r²SCAN", "program": "our DFT code", "energy_above_hull_meV_per_atom": 30, "magnetic_order": "none"}, "notes_on_the_results": {"notes": ["The remaining notes are on the crystal's structure and ground state.", "Another structure of this formula, one from the Materials Project in space group R-3m too but with its atoms arranged differently, lies 6 meV per atom below the crystal."]}, "run_times": {"this_property": ["Our DFT code, r²SCAN single point with Bader charges (4 atoms, 3,456 k-points): 28 s on 4 vCPUs (Intel Xeon)."]}}